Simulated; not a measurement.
{"formula": "KBr", "space_group": "Fm-3m", "property": "relaxed structure and ground state", "method": {"name": "r²SCAN", "program": "dft", "in_general": "The crystal is relaxed with density functional theory in a plane-wave PAW code, using r²SCAN, a meta-GGA functional, with spin. DFT starts from a learned potential's guess (PET-MAD or PET-OMat) where that lies near the starting structure, and from the starting structure too where the guess goes far. A few collinear magnetic orders are tried wherever a moment survives, and the relaxation keeps the starting symmetry unless such an order lowers it. All this is at 0 K, for perfectly ordered crystals, without zero-point energy, spin–orbit coupling, a Hubbard U or long-range dispersion forces."}, "values": {"volume_Å3_per_atom": 36.09, "density_g_per_cm3": 2.74, "formation_energy_eV_per_atom": -1.988, "cohesive_energy_eV_per_atom": 3.08, "band_gap_eV": 5.07, "least_direct_gap_eV": 5.07, "magnetic_order": "none"}, "structure": {"cell": {"a": 6.609}, "sites": [["K", "4a", 0, 0, 0], ["Br", "4b", 0.5, 0.5, 0.5]], "relaxed_in": "r²SCAN", "starting_structure": "a measured one from the Crystallography Open Database", "before_relaxation": {"space_group": "Fm-3m", "cell": {"a": 6.585}, "sites": [["K", "4a", 0, 0, 0], ["Br", "4b", 0.5, 0.5, 0.5]]}}, "measured": ["Measured at an unlisted temperature: a = 6.600 Å (Wyckoff, Crystal Structures, volume 1, 1963; COD 9008650). The relaxed volume is 0.4% larger.", "The calculation began from the structure of COD 9009734 (the Crystallography Open Database).", "That cell is probably in kX units, and so 0.2% too short, which makes its volume 0.6% too small."], "notes_on_the_results": {"notes": ["Relaxed KBr: space group Fm-3m, 2 atoms in the primitive cell, 36.09 Å³ per atom, 2.74 g/cm³", "Neighbours: K has 6 Br at 3.30 Å [KBr₆ octahedron]. Br has 6 K at 3.30 Å.", "Formation energy: −1.988 eV per atom, from bcc K (space group Im-3m) and solid Br₂ (space group Cmce).", "Magnetism: no moments survive from a start with parallel spins.", "Band gap (r²SCAN): 5.07 eV, direct, at Γ."]}, "run_times": {"this_calculation": ["r²SCAN single point (2 atoms, 5×5×5 k-mesh, spin-polarised): 1 s on 4 vCPUs (AMD EPYC 9R45).", "r²SCAN relaxation, 2 runs (2 atoms): 2 s (5×5×5 k-mesh, 4 steps) and 2 s (8×8×8 k-mesh, 2 steps) on 4 vCPUs.", "r²SCAN single point with band energies, 2 runs (2 atoms, 5×5×5 k-mesh): 1 s (bands at 47 k-points) and 1 s (bands at 2 k-points) on 4 vCPUs (Intel Xeon).", "Together these used 28 vCPU-seconds."]}}